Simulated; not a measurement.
{"material": "amorphous SiO₂/largely crystalline HfO₂ with an oxide layer of 75% Tb and 25% Ti", "family": "dipole layers between amorphous silica and largely crystalline hafnia", "design": {"dopant": "Ti", "codopant": "Tb", "share": 75}, "added_cations_1e14_per_cm2": {"Tb": 5.44, "Ti": 1.81}, "method": "Learned potentials made this structure. NEP89 quenched the two films, and PET-MAD relaxed them, and then, with every mass set to 25 u, melted the middle of the stack at 5000 K, held it at 3200 K for 4.5 ps, cooled it to 1400 K in 9 ps and then to 100 K, and relaxed it. r²SCAN in our DFT code at 500 eV (PAW, Γ point, dipole correction) then relaxed it for up to 12 steps, towards 0.12 eV/Å. Atoms tagged 0 stayed where the potentials put them, and those tagged 2 moved as one body. The undoped stacks' and crystalline oxides' values were calculated beforehand in our DFT code, with the same PAW files. A threshold shift is the vacuum step of a blank, which is the same stack with a layer of HfO₂, less this stack's. The learned potential is poor for open 4f shells, so it melted Y in place of Tb, and only the DFT relaxation tells the two apart. There Tb is trivalent, with its 4f electrons held in the core, so their levels are left out of the gap.", "check_against_measurements": "This method missed its check: for six elements, differences between mean shifts were 0.32 V off, where 0.25 was allowed and predicting no change gives 0.44. That supports a large change's direction, and not its size. The other quantities are unchecked. No measured shift was compared for Tb. Measured with Ti alone, in other stacks: about +0.25 V for 1 nm of its oxide (Maeng et al., Applied Physics Letters 96, 082905, 2010).", "limits": "There is no silicon channel, gate metal or fixed charge, and the layer was put at the interface by hand. The potentials have no explicit long-range electrostatics. PET-MAD's energies favour large dipoles more than r²SCAN's do, so it probably exaggerates differences between layers. The slab's free faces can set its gap. The melt's height is fixed by an assumed volume for each oxide, which the added thickness mostly repeats.", "note": "This is one small glass. Its step scatters from glass to glass by 0.6 to 1.2 V, depending on the layer, so only the mean of many is a prediction. A state's shares are as our DFT code divides it among the atoms, and another division would give other shares.", "caution": "Some of these results are doubtful; see the notes after them.", "zero_of_the_shifts": "The blank only adds HfO₂ to HfO₂, which should shift nothing, yet its vacuum step lies 0.26 ± 0.05 V from that of the stack with no layer, for an unknown cause. So the zero of these shifts is unsure by about that much, and those from the blank were mostly more negative than the measured ones. This layer's mean shift is negative from the blank and positive from the stack with no layer, so the calculation doesn't show which way it moves a threshold.", "threshold_shift_of_all_cells_V": {"mean": -0.257, "standard_error": 0.068, "cells": 128, "mean_from_the_stack_with_no_layer": 0.008}, "r2SCAN": {"vacuum_step_hafnia_less_silica_eV": -1.119, "slab_gap_eV": 3.701, "highest_filled_state_shares": {"O": 0.95, "Si": 0.02, "Hf": 0.01, "Tb": 0.01, "Ti": 0.0}, "lowest_empty_state_shares": {"O": 0.23, "Si": 0.02, "Hf": 0.03, "Tb": 0.03, "Ti": 0.7}, "threshold_shift_V": 0.153, "largest_force_left_eV_per_angstrom": 0.052, "dopants": {"Tb": {"effective_coordination_number": 5.19, "oxygen_bond_angstrom": 2.277, "share_of_its_oxygens_on_Si": 0.56, "share_of_its_oxygens_on_Hf": 0.52}, "Ti": {"effective_coordination_number": 4.8, "oxygen_bond_angstrom": 1.909, "share_of_its_oxygens_on_Si": 0.42, "share_of_its_oxygens_on_Hf": 0.58}}, "Si_O_Si_bridges": 39, "oxygens_on_one_Si": 18, "O_O_bonds": 0}, "HSE06_on_that_structure": {"vacuum_step_hafnia_less_silica_eV": -1.211, "slab_gap_eV": 5.036}, "structure_from_the_learned_potentials": {"cell_angstrom": [10.5, 10.5, 29.0], "elements": "O Si Si Si O O O Si O O O O O O O Si O O Si Si O O Si O O Si O O Si O Si O Si O Si O O O Si O O O O O Si Si O O O Si O O O O Si O O Si O O O O O Si O Si O Si Si Si O O O O Hf O O O Hf Hf O Hf O Hf Hf O O Hf O O O O Hf O O O O Hf Hf O O O Hf O O Hf O O O O Hf O Hf Hf O O Hf Hf Hf O O O O O O O O O Hf O O Hf Hf Hf Hf O O O O Hf O O O O O Tb Tb O Tb Ti O O O O Ti O Tb O Tb O O O O Tb O", "tags": "000101011001010100111011011100010111100000010000100101010111101011000101121212111112222212121112122222221121222112121211212212111121221211222111111111111111111111111", "positions_angstrom": [[7.743, 0.365, 5.572], [9.655, 6.299, 8.191], [7.18, 1.645, 6.447], [8.796, 6.6, 11.199], [1.966, 5.513, 5.774], [2.969, 4.036, 9.784], [10.245, 7.582, 7.406], [2.658, 9.372, 10.32], [2.006, 0.271, 10.815], [6.762, 8.245, 5.378], [7.498, 1.3, 8.025], [9.919, 10.293, 10.296], [8.402, 5.485, 7.54], [7.51, 1.029, 14.889], [0.429, 5.288, 8.112], [9.764, 2.519, 16.803], [3.124, 0.401, 6.798], [3.268, 7.054, 7.536], [2.419, 7.276, 12.398], [3.757, 5.158, 10.69], [7.362, 5.944, 11.678], [9.973, 4.476, 5.821], [6.31, 4.944, 12.531], [6.145, 9.135, 12.964], [5.882, 6.712, 7.365], [0.483, 2.056, 12.732], [8.665, 8.23, 11.683], [7.319, 10.023, 10.108], [1.796, 0.036, 7.668], [5.55, 1.588, 6.248], [4.544, 6.226, 8.123], [1.913, 8.164, 11.115], [3.195, 3.532, 8.215], [9.084, 6.732, 9.619], [5.185, 2.96, 16.302], [9.609, 2.522, 13.461], [5.647, 2.301, 17.768], [1.057, 1.199, 8.563], [6.973, 10.341, 8.574], [4.412, 6.795, 5.238], [4.245, 4.676, 7.741], [9.366, 8.758, 5.386], [4.045, 2.17, 8.324], [6.035, 5.926, 13.84], [7.913, 9.271, 5.967], [8.308, 4.665, 6.143], [7.144, 5.593, 5.339], [2.264, 9.379, 8.714], [3.968, 4.068, 16.311], [2.872, 6.86, 5.959], [5.365, 10.351, 8.216], [4.439, 6.316, 9.73], [7.734, 9.245, 7.615], [4.216, 9.367, 10.844], [6.051, 6.814, 5.753], [0.326, 2.143, 11.097], [7.751, 3.126, 6.117], [8.592, 9.808, 11.128], [3.759, 8.001, 13.009], [1.495, 6.964, 13.634], [9.94, 5.793, 11.916], [1.903, 3.441, 7.203], [2.677, 5.783, 11.73], [0.908, 4.65, 6.68], [0.72, 0.578, 13.396], [4.621, 9.277, 12.465], [0.64, 10.018, 6.697], [0.274, 8.526, 6.206], [4.538, 0.976, 7.366], [0.654, 0.873, 10.146], [1.712, 7.989, 5.568], [8.301, 0.277, 12.404], [9.486, 6.252, 14.808], [2.14, 5.873, 21.94], [9.904, 2.429, 19.709], [10.113, 2.378, 21.734], [3.532, 0.632, 19.834], [2.141, 9.374, 21.943], [4.563, 2.446, 19.604], [4.774, 5.862, 19.615], [9.271, 9.37, 14.718], [9.985, 5.835, 19.656], [0.835, 0.847, 20.024], [3.606, 9.372, 23.341], [6.271, 0.629, 22.239], [7.386, 2.381, 21.942], [4.858, 5.879, 21.757], [6.271, 7.627, 22.239], [9.896, 1.188, 15.935], [4.901, 0.626, 23.714], [4.982, 4.658, 11.597], [7.717, 4.129, 23.758], [2.119, 0.586, 18.365], [5.899, 4.07, 20.091], [0.519, 2.554, 17.862], [7.383, 9.379, 21.944], [3.454, 6.243, 17.604], [3.606, 2.372, 23.341], [8.863, 2.378, 23.322], [10.155, 7.628, 23.688], [7.715, 0.63, 23.756], [10.112, 5.877, 21.734], [3.605, 5.873, 23.339], [4.858, 9.378, 21.758], [0.723, 7.669, 16.542], [10.492, 9.536, 16.304], [2.458, 7.622, 23.757], [0.628, 4.072, 20.173], [2.458, 4.123, 23.757], [4.902, 7.624, 23.714], [1.026, 0.623, 22.222], [5.99, 9.265, 18.112], [2.066, 7.638, 18.396], [1.026, 4.122, 22.219], [3.511, 7.527, 19.869], [2.458, 0.622, 23.762], [9.766, 9.356, 19.671], [8.863, 5.876, 23.321], [2.393, 4.308, 17.626], [3.457, 4.297, 19.433], [10.157, 4.124, 23.69], [8.834, 6.096, 17.688], [10.154, 0.627, 23.689], [4.902, 4.126, 23.715], [6.059, 7.6, 20.026], [4.859, 2.379, 21.758], [5.989, 0.706, 20.042], [6.442, 4.011, 16.095], [4.644, 9.327, 19.638], [8.688, 4.213, 19.524], [2.141, 2.371, 21.943], [7.713, 4.376, 17.726], [1.026, 7.624, 22.219], [8.862, 9.377, 23.322], [7.3, 7.71, 18.131], [7.385, 5.878, 21.942], [8.72, 9.327, 17.679], [8.49, 2.337, 17.862], [7.716, 7.627, 23.756], [6.271, 4.128, 22.24], [10.111, 9.377, 21.734], [1.759, 0.14, 16.223], [3.046, 2.335, 17.991], [0.703, 9.489, 18.296], [1.719, 2.954, 13.314], [7.189, 0.577, 18.211], [5.214, 5.992, 15.907], [3.216, 9.33, 18.122], [6.158, 1.409, 13.321], [9.068, 0.74, 14.122], [6.832, 7.496, 16.079], [6.202, 5.844, 18.055], [8.722, 7.621, 19.701], [6.708, 3.44, 12.915], [10.354, 5.954, 16.311], [9.325, 4.009, 16.358], [7.658, 7.764, 14.06], [0.935, 5.74, 18.241], [2.649, 1.132, 14.442], [4.791, 1.919, 15.136], [0.774, 7.611, 20.056], [8.783, 0.612, 19.77], [4.133, 0.222, 13.109], [0.593, 5.051, 13.502], [1.253, 4.828, 15.848]]}, "structure_after_r2SCAN": {"cell_angstrom": [10.5, 10.5, 29.0], "elements": "O Si Si Si O O O Si O O O O O O O Si O O Si Si O O Si O O Si O O Si O Si O Si O Si O O O Si O O O O O Si Si O O O Si O O O O Si O O Si O O O O O Si O Si O Si Si Si O O O O Hf O O O Hf Hf O Hf O Hf Hf O O Hf O O O O Hf O O O O Hf Hf O O O Hf O O Hf O O O O Hf O Hf Hf O O Hf Hf Hf O O O O O O O O O Hf O O Hf Hf Hf Hf O O O O Hf O O O O O Tb Tb O Tb Ti O O O O Ti O Tb O Tb O O O O Tb O", "tags": "000101011001010100111011011100010111100000010000100101010111101011000101121212111112222212121112122222221121222112121211212212111121221211222111111111111111111111111", "positions_angstrom": [[7.743, 0.365, 5.572], [9.655, 6.299, 8.191], [7.18, 1.645, 6.447], [8.805, 6.692, 11.132], [1.966, 5.513, 5.774], [2.964, 4.04, 9.781], [10.245, 7.582, 7.406], [2.655, 9.407, 10.301], [1.983, 0.294, 10.812], [6.762, 8.245, 5.378], [7.498, 1.3, 8.025], [9.906, 10.317, 10.246], [8.402, 5.485, 7.54], [7.407, 1.185, 14.773], [0.429, 5.288, 8.112], [9.653, 2.754, 16.574], [3.124, 0.401, 6.798], [3.268, 7.054, 7.536], [2.46, 7.313, 12.357], [3.759, 5.167, 10.672], [7.378, 6.03, 11.592], [9.973, 4.476, 5.821], [6.338, 5.019, 12.44], [6.168, 9.248, 12.812], [5.882, 6.712, 7.365], [0.436, 2.159, 12.628], [8.685, 8.314, 11.645], [7.288, 10.023, 10.099], [1.796, 0.036, 7.668], [5.55, 1.588, 6.248], [4.544, 6.226, 8.123], [1.943, 8.18, 11.08], [3.195, 3.532, 8.215], [9.039, 6.837, 9.554], [5.077, 3.19, 16.065], [9.586, 2.683, 13.355], [5.511, 2.5, 17.511], [1.057, 1.199, 8.563], [6.973, 10.341, 8.574], [4.412, 6.795, 5.238], [4.245, 4.676, 7.741], [9.366, 8.758, 5.386], [4.045, 2.17, 8.324], [6.012, 6.033, 13.689], [7.913, 9.271, 5.967], [8.308, 4.665, 6.143], [7.144, 5.593, 5.339], [2.264, 9.379, 8.714], [3.852, 4.276, 16.102], [2.872, 6.86, 5.959], [5.365, 10.351, 8.216], [4.423, 6.338, 9.724], [7.734, 9.245, 7.615], [4.217, 9.415, 10.778], [6.051, 6.814, 5.753], [0.28, 2.202, 10.998], [7.751, 3.126, 6.117], [8.58, 9.877, 11.088], [3.83, 8.008, 12.937], [1.511, 7.061, 13.58], [9.98, 5.879, 11.774], [1.903, 3.441, 7.203], [2.697, 5.794, 11.736], [0.908, 4.65, 6.68], [0.63, 0.688, 13.295], [4.631, 9.324, 12.383], [0.64, 10.018, 6.697], [0.274, 8.526, 6.206], [4.538, 0.976, 7.366], [0.638, 0.894, 10.124], [1.712, 7.989, 5.568], [8.272, 0.432, 12.283], [9.427, 6.456, 14.594], [1.987, 6.109, 21.685], [9.753, 2.664, 19.462], [9.96, 2.614, 21.478], [3.395, 0.854, 19.618], [1.988, 9.61, 21.688], [4.44, 2.665, 19.357], [4.636, 6.088, 19.362], [9.178, 9.551, 14.546], [9.856, 6.066, 19.41], [0.682, 1.082, 19.787], [3.454, 9.608, 23.085], [6.118, 0.865, 21.983], [7.233, 2.616, 21.686], [4.706, 6.114, 21.501], [6.118, 7.863, 21.984], [9.792, 1.373, 15.784], [4.749, 0.862, 23.458], [5.008, 4.656, 11.533], [7.564, 4.365, 23.502], [1.991, 0.807, 18.164], [5.768, 4.296, 19.834], [0.402, 2.807, 17.636], [7.231, 9.615, 21.688], [3.35, 6.451, 17.42], [3.454, 2.608, 23.085], [8.71, 2.613, 23.066], [10.003, 7.864, 23.433], [7.562, 0.866, 23.501], [9.959, 6.113, 21.478], [3.452, 6.108, 23.083], [4.705, 9.614, 21.502], [0.652, 7.879, 16.327], [10.408, 9.726, 16.115], [2.306, 7.858, 23.502], [0.491, 4.298, 19.92], [2.306, 4.358, 23.501], [4.749, 7.86, 23.458], [0.874, 0.859, 21.966], [5.86, 9.471, 17.849], [1.959, 7.857, 18.189], [0.874, 4.358, 21.963], [3.378, 7.76, 19.658], [2.305, 0.858, 23.506], [9.62, 9.582, 19.428], [8.71, 6.112, 23.066], [2.271, 4.505, 17.428], [3.33, 4.51, 19.221], [10.004, 4.36, 23.434], [8.742, 6.334, 17.441], [10.001, 0.863, 23.434], [4.749, 4.362, 23.46], [5.92, 7.829, 19.779], [4.706, 2.615, 21.502], [5.86, 0.926, 19.767], [6.33, 4.236, 15.876], [4.527, 9.564, 19.386], [8.552, 4.456, 19.279], [1.988, 2.607, 21.688], [7.609, 4.621, 17.474], [0.873, 7.86, 21.964], [8.709, 9.613, 23.066], [7.174, 7.932, 17.907], [7.232, 6.114, 21.686], [8.612, 9.517, 17.443], [8.372, 2.597, 17.618], [7.564, 7.863, 23.5], [6.118, 4.364, 21.984], [9.959, 9.613, 21.478], [1.659, 0.339, 16.048], [2.926, 2.546, 17.768], [0.592, 9.706, 18.093], [1.701, 3.038, 13.168], [7.071, 0.797, 17.896], [5.073, 6.234, 15.687], [3.1, 9.55, 17.895], [6.098, 1.526, 13.142], [8.979, 0.914, 14.002], [6.732, 7.69, 15.876], [6.092, 6.067, 17.826], [8.583, 7.841, 19.479], [6.8, 3.536, 12.812], [10.277, 6.171, 16.106], [9.224, 4.234, 16.1], [7.645, 7.864, 13.899], [0.83, 5.962, 18.02], [2.621, 1.243, 14.299], [4.72, 2.151, 14.887], [0.632, 7.837, 19.813], [8.64, 0.84, 19.489], [4.102, 0.237, 13.038], [0.604, 5.12, 13.384], [1.158, 5.006, 15.665]]}, "notes_on_the_results": {"known_limit": "Where our DFT code holds a lanthanide's 4f shell in the core, it uses pslibrary's PAW files with an added f projector. That projector was set by agreement with VASP, so a repeat in VASP isn't wholly independent. "}, "run_times": ["melt and quench of 2 cells with the learned potential PET-MAD, 64 runs (165 atoms): 2,053 to 5,616 s each on 4 vCPUs (AMD EPYC, Intel Xeon).", "r²SCAN relaxation in our DFT code, 128 runs (165 atoms): 130 to 933 s each on 16 vCPUs (AMD EPYC, Intel Xeon).", "HSE06 single point in our DFT code, 4 runs (165 atoms): 661 to 766 s each on 16 vCPUs (AMD EPYC)."]}